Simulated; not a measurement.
{"formula": "Mn6FeCo", "space_group": "P4/mmm", "property": "plasma frequency and Fermi velocity", "method": {"name": "r²SCAN", "program": "The DFT code and BoltzTraP2 26.3.1", "known_error": "In our tests on 28 metals, its plasma frequencies missed the measured ones by 13% in the median and were mostly too high, most of all in the magnets Fe and FeSn, at 1.7 and 2.6 times the measured."}, "notes": ["BoltzTraP2 interpolated the bands from 200 irreducible k-points. The sums over the Fermi surface are at 300 K, without spin–orbit coupling. The plasma frequency is Drude's, unscreened. All electrons are taken to have one mean free path λ, which isn't calculated. Correlations that make electrons heavier are left out.", "These are the figures of the magnetic order that is given, and can change much with that order.", "The remaining notes are on the crystal's structure and ground state.", "r²SCAN puts the magnetic metals Cr, Fe and Co too low in energy beside many of their compounds, so one that has been made can seem unstable, most of all where that element is among its competing phases.", "r²SCAN can give a metal moments that are too large, or that the real one lacks, and can choose the wrong order.", "r²SCAN's large moments on Mn made several metals' volumes over 5% too large in our tests."], "caution": "The crystal's structure or ground state is in some doubt; see the notes after the results.", "structure": {"cell": {"a": 5.597, "c": 3.252}, "sites": [["Mn", "2e", 0, 0.5, 0.5], ["Mn", "4j", 0.2491, 0.2491, 0], ["Fe", "1b", 0, 0, 0.5], ["Co", "1d", 0.5, 0.5, 0.5]], "relaxed_in": "r²SCAN", "starting_structure": "a calculated one from the Alexandria database"}, "values": {"plasma_frequency_eV": 2.79, "rms_fermi_velocity_1e5_m_per_s": 3.39, "resistivity_times_mean_free_path_1e-16_ohm_m2": 23.0, "lowest_plasma_frequency_eV": 2.42, "highest_plasma_frequency_eV": 3.4, "resistivity_times_mean_free_path_along_best_axis_1e-16_ohm_m2": 15.5, "resistivity_times_mean_free_path_along_worst_axis_1e-16_ohm_m2": 30.2, "spin_polarisation_of_current_percent": -25}, "ground_state": {"method": "r²SCAN", "program": "dft", "energy_above_hull_meV_per_atom": 59, "magnetic_order": "ferrimagnetic"}, "notes_on_the_results": {"notes": ["The plasma frequency is 2.42 eV in the ab plane and 3.40 along c, with a root mean square of 2.79.", "The resistivity times λ is 30.2 × 10⁻¹⁶ Ω m² in the ab plane and 15.5 along c, with a harmonic mean of 23.0.", "The mean plasma frequency is 1.70 eV for the majority spin and 2.21 eV for the minority spin, which add in squares. In these sums the two spins have 0.10 and 0.23 states per eV and atom, with root-mean-square velocities of 3.75 and 3.21 × 10⁵ m/s. With one relaxation time, the current's spin polarisation is 25%, in favour of the minority spin.", "The remaining notes are on the crystal's structure and ground state.", "The crystal's relaxation moved far from the starting structure.", "The crystal's relaxation began in space group Cmmm with 8 atoms in the primitive cell, and ended within 0.03 Å of the higher symmetry of space group P4/mmm."]}, "run_times": {"this_property": ["r²SCAN single point with band energies, 3 runs (8 atoms, 882 k-points, spin-polarised): from 11 s (bands at 200 k-points) to 20 s (bands at 320 k-points) on 16 vCPUs (AMD EPYC), summing to 44 s.", "BoltzTraP2, band interpolation and Boltzmann transport, 2 runs (8 atoms, 18 bands): 4 s (80 irreducible k-points) and 4 s (200 irreducible k-points) on 4 vCPUs (AMD EPYC).", "Together these used 12 vCPU-minutes."]}}